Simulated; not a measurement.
{"formula": "NaCu3F7", "space_group": "C2/c", "property": "electric field gradients and quadrupole couplings", "method": {"name": "r²SCAN+U (U = 3 eV on Cu)", "program": "dft", "known_error": "In our tests on 74 crystals, none a known magnet or with a U, 83 quadrupole couplings lay typically 10% from the measured ones, but small ones can be far off, and in four salts with nearly degenerate d orbitals Fe's Mössbauer splittings were mostly 1.6 to 3 times too large."}, "notes": ["The gradients are for atoms at rest. Vzz is the tensor's principal value of largest size. A coupling is the size of eQVzz/h, for the isotope's tabulated quadrupole moment Q (Stone, IAEA, INDC(NDS)-0833, 2021). A site's number counts its element's sites in the structure's order.", "The gradients are those of the magnetic state, whose order, uneven filling of the orbitals or slight distortion can give a site a gradient or an asymmetry that the structure's symmetry forbids. Where it makes a site's atoms differ, the largest is given. An NQR line leaves out the hyperfine field of that order, which would split it.", "The remaining notes are on the crystal's structure and ground state.", "In our tests on five chlorides and bromides, the gap in r²SCAN with a U was up to 1.5 eV too narrow. We have tested no fluoride, whose gap may be several eV too narrow.", "r²SCAN+U can choose the wrong magnetic order, or give one to a crystal that really has none."], "caution": "Some of these results are doubtful; see the notes after them.", "structure": {"cell": {"a": 12.084, "b": 7.282, "c": 6.899, "beta": 120.87}, "sites": [["Na", "4a", 0, 0, 0], ["Cu", "4b", 0, 0.5, 0], ["Cu", "4c", 0.25, 0.25, 0], ["Cu", "4d", 0.25, 0.25, 0.5], ["F", "4e", 0, 0.3907, 0.25], ["F", "8f", 0.0952, 0.292, 0.0003], ["F", "8f", 0.156, 0.0332, 0.3956], ["F", "8f", 0.1699, 0.2997, 0.6788]], "relaxed_in": "r²SCAN+U (U = 3 eV on Cu)", "starting_structure": "a measured one from the Crystallography Open Database"}, "values": {"sites": {"Na": {"Vzz_1e21_V_per_m2": 0.73, "asymmetry": 0.91, "isotope": "23Na", "quadrupole_coupling_size_MHz": 1.85, "highest_NQR_line_MHz": 1.04}, "Cu1": {"Vzz_1e21_V_per_m2": -22.1, "asymmetry": 0.03, "Vzz_axis": "at 89° to its shortest bond (to F)", "isotope": "63Cu", "quadrupole_coupling_size_MHz": 118, "highest_NQR_line_MHz": 58.9}, "Cu2": {"Vzz_1e21_V_per_m2": -23.9, "asymmetry": 0.27, "Vzz_axis": "at 88° to its shortest bond (to F)", "isotope": "63Cu", "quadrupole_coupling_size_MHz": 127, "highest_NQR_line_MHz": 64.4}, "Cu3": {"Vzz_1e21_V_per_m2": -15.0, "asymmetry": 0.08, "Vzz_axis": "at 90° to its shortest bond (to F)", "isotope": "63Cu", "quadrupole_coupling_size_MHz": 79.8, "highest_NQR_line_MHz": 40.0}, "F1": {"Vzz_1e21_V_per_m2": 9.92, "asymmetry": 0.25}, "F2": {"Vzz_1e21_V_per_m2": 11.2, "asymmetry": 0.51}, "F3": {"Vzz_1e21_V_per_m2": 9.03, "asymmetry": 0.44}, "F4": {"Vzz_1e21_V_per_m2": 9.17, "asymmetry": 0.87}}}, "ground_state": {"method": "r²SCAN+U", "program": "dft", "energy_above_hull_meV_per_atom": 4, "magnetic_order": "antiferromagnetic"}, "notes_on_the_results": {"notes": ["By Löwdin's projections, Cu1's d orbitals hold 9.16 electrons, and dxy + dx²−y² − (dxz + dyz)/2 − dz² is −0.77, with z along the axis of Vzz; Cu2's d orbitals hold 9.15 electrons, and dxy + dx²−y² − (dxz + dyz)/2 − dz² is −0.78, with z along the axis of Vzz; Cu3's d orbitals hold 9.17 electrons, and dxy + dx²−y² − (dxz + dyz)/2 − dz² is −0.73, with z along the axis of Vzz. These counts move charge from anions to cations, so they compare only between sites with like neighbours, and to about 0.03 electron. A positive imbalance makes Vzz more positive, but uneven p orbitals, which aren't counted, often outweigh it.", "Where the asymmetry is near 1, Vzz's sign and axis say little.", "The remaining notes are on the crystal's structure and ground state.", "The electrons with a U may settle in several states, and this is the lowest that a search found in this cell."]}, "run_times": {"this_property": ["r²SCAN+U single point with electric field gradients (22 atoms, 150 k-points, spin-polarised): 49 s on 16 vCPUs (AMD EPYC).", "r²SCAN+U single point (22 atoms, 150 k-points, spin-polarised): 68 s on 16 vCPUs (AMD EPYC).", "Together these used 31 vCPU-minutes."]}}